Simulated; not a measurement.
{"formula": "CaMnCoC2", "space_group": "I-4m2", "property": "magnetic moments under pressure", "method": {"name": "r²SCAN, from cells of slightly less and more volume with the shape and atoms relaxed, at 0 K", "program": "dft", "known_error": "In our tests of r²SCAN on three strongly magnetic metals, the net moment's fall with pressure was within 12% of the measured one in two of them, but three times too small in YFe₂, and in 29 crystals whose d ln m/d ln V was 1 or more, another meta-GGA found no magnetic order in half, and typically differed by a factor of two in the rest."}, "notes": ["The remaining notes are on the crystal's structure and ground state.", "r²SCAN puts the magnetic metals Cr, Fe and Co too low in energy beside many of their compounds, so one that has been made can seem unstable, most of all where that element is among its competing phases.", "r²SCAN can give a metal moments that are too large, or that the real one lacks, and can choose the wrong order."], "caution": "The crystal's structure or ground state is in some doubt; see the notes after the results.", "values": {"log_moment_slope_with_log_volume": 1.8, "hydrostatic_bulk_modulus_GPa": 116}, "structure": {"cell": {"a": 3.447, "c": 10.068}, "sites": [["Ca", "2a", 0, 0, 0], ["Mn", "2c", 0, 0.5, 0.25], ["Co", "2d", 0, 0.5, 0.75], ["C", "4e", 0, 0, 0.3374]], "relaxed_in": "r²SCAN", "starting_structure": "a calculated one from the Alexandria database"}, "ground_state": {"method": "r²SCAN", "program": "dft", "energy_above_hull_meV_per_atom": 160, "magnetic_order": "antiferromagnetic", "kind_of_order_is_decided_in_this_method": false}, "notes_on_the_results": {"notes": ["With 2% less and more volume (steps of 0.02 in ln V), and the shape and atoms relaxed, in the same magnetic order, the pressure changes by +2.42 and −2.21 GPa, which is a bulk modulus of 116 GPa. Each 1% of volume changes a by 0.25% and c by 0.49%.", "The integral of the spin density's size, which is 0.58 μB per atom, changes by −3.56% when squeezed and by +3.66% when stretched, so d ln m/d ln V is 1.80.", "The remaining notes are on the crystal's structure and ground state.", "The magnetic order is undecided, since the lowest states are too close to rank with confidence."]}, "run_times": {"this_property": ["r²SCAN relaxation in a fixed cell, 7 runs (10 atoms, 726 k-points, spin-polarised): from 13 s (1 step) to 23 s (4 steps) on 16 vCPUs (AMD EPYC), summing to 1.8 min."]}}